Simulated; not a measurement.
{"film": "amorphous Ga–Zn oxide (Ga:Zn = 1:1)", "defect": "one added H", "method": "Plane-wave PAW DFT in VASP 6.6.1, with the potentials In_d, Ga_d_GW, Zn, O and H, at 450 eV, in a periodic amorphous cell of about 72 metal atoms, made self-consistent at the one k-point (¼, ¼, ¼). Each run begins with a rough one in PBEsol, which in a charged cell gives a BRMIX warning, as it starts from neutral atoms. Every run is a single point at a structure that r²SCAN relaxed in our DFT code, in a cell that a learned potential had quenched. A defect's structure is a minimum from a search about one site. It needn't be the lowest there, nor its charge the stable one. The cell has one defect for about 100 O, and a uniform background cancels any charge. Its O are matched to the perfect film's by the least movement, which also names any vacant site, and a distance from the defect is from the nearest of that site and its H. r²SCAN and LAK are meta-GGAs, and HSE06 is a screened hybrid. A quadrupole coupling, as NMR sees it, is C_Q = eQV_zz/h, where V_zz is the largest principal value in size of the electric field gradient at the nucleus, with the atoms at rest and no spin. η is that tensor's asymmetry, from 0 to 1, and near 1 the sign of C_Q means little. Q is 2.85783 for ²H, −25.58 for ¹⁷O, 772 for ¹¹⁵In, 107 for ⁷¹Ga and 122 for ⁶⁷Zn, in mb (Pyykkö, Mol. Phys. 116, 1328, 2018), the last good to 8%. The cores are frozen, so their polarisation is left out. The atoms described are any H, any hydroxyl's O, the nearest metal to any H on metal and, where electrons are trapped, the nearby metal or pair of metals whose spheres gain most s electrons in r²SCAN. Beside an H, those must also match the metals that hold the electrons in our DFT code. If that leaves no O or no metal, the most changed one is added, which is that within 4 Å whose 1s level the defect moves most, up or down. In, Ga and Zn count as bonded to O within 2.65, 2.35 and 2.5 Å, and to H within 2.45, 2.2 and 2.25, and H to O within 1.3.", "film's_making": "The film is modelled by 8 cubic, periodic and stoichiometric cells of 162 atoms, with no surface and no hydrogen of their own. A learned potential cooled each from a melt, at 10 K/ps from 1,900 to 700 K, at no pressure. r²SCAN relaxed the cells to zero pressure, though a cube keeps a shear stress of about 1 GPa, and aged them: it put a vacancy (neutral, and +2) or a proton at each O, or a hydride beside each metal atom, relaxed, undid that and relaxed again, and kept any form that was over 0.04 eV lower with no O–O or metal–metal bond. A wider search can still find lower ones. A sputtered or ALD film isn't made so, and its structure may differ.", "known_errors": "Against PySCF's r²SCAN with all electrons in 11 small molecules, the gradients at In, Ga and Zn were on average 10 to 12% too small with the usual potentials, and 2 to 4% with semicore ones, which free the next s and p shells. With either they were about 4% too small at O, and 3% too large at H. In four cells of amorphous InGaZnO₄, semicore potentials raised In's by 10%, Ga's by 9% and Zn's by 4%. No value here is corrected for that. In five defects' cells with the usual potentials, a cutoff of 600 eV or four k-points moved an element's in r²SCAN by under 1% on average. No larger cell was tried, and no second code has repeated a film.", "lab_check": "Against seven measured couplings of Zn, Ga and O in crystalline oxides and hydroxides, r²SCAN's median miss was 20%, which misses our bar of 15%, LAK's 20% and HSE06's 18%. r²SCAN's were 20 to 26% too small at three Ga, 43% at the one Zn, and up to 17% too large at three O. With semicore potentials, which we tried afterwards, its median miss was 18%. We found none at In or H, or in a film.", "series": "Quadrupole couplings: added H atoms in amorphous Ga–Zn oxide (Ga:Zn = 1:1)", "cell": {"name": "cell 4, site 148, from a later search", "atoms_with_no_defect": "Ga36 Zn36 O90", "side_Å": 12.64, "film's_density_g/cm³": 5.17}, "charge": "+1", "hydrogen_is": "a hydroxyl", "atoms_within_4_Å_of_the_defect_or_described_below,_by_their_numbers_in_this_cell,_xyz_in_Å": "H 162: 0.00 0.00 0.00; O 115: 0.70 0.42 -0.52; Zn 56: 0.90 -0.85 -1.97; Zn 69: -1.40 0.45 1.84; O 73: 0.50 0.20 2.36; Zn 57: 1.66 1.26 1.28; O 150: -1.89 -1.32 1.09; Zn 41: -0.09 1.64 -2.01; O 95: -1.49 2.12 0.71; O 101: -0.14 -2.44 -1.95; O 91: 1.35 3.15 0.92; O 117: -1.97 1.98 -2.19; Ga 11: -1.26 -2.99 1.53; O 105: 0.60 0.50 -3.53; Ga 8: 1.02 -1.30 3.26; Ga 23: -2.96 2.15 -0.52; Ga 9: -1.91 -2.24 -2.36; O 93: -3.75 0.48 -0.09; Ga 6: -0.44 3.63 1.02; O 88: 1.00 3.16 -1.91; O 146: -2.21 -0.58 -3.11; O 151: 3.49 0.75 1.56; Ga 25: -3.68 -1.30 0.31; O 134: 0.12 -2.84 2.81", "nuclei": [{"nucleus": "²H of atom 162", "is": "a hydroxyl's H", "neighbours_(and_how_many_O_each_metal_has)": "nearest O at 0.968 and 2.42 Å; its O has Zn at 1.94 Å (4 O), Zn at 2.08 Å (4 O), Zn at 2.20 Å (4 O)", "C_Q_MHz": {"r²SCAN": 0.294, "LAK": 0.295, "HSE06": 0.296}, "η": {"r²SCAN": 0.05, "LAK": 0.05, "HSE06": 0.05}}, {"nucleus": "¹⁷O of atom 115", "is": "a hydroxyl's O", "neighbours_(and_how_many_O_each_metal_has)": "Zn at 1.94 Å (4 O), Zn at 2.08 Å (4 O), Zn at 2.20 Å (4 O); H at 0.968 Å", "from_the_defect_Å": 0.97, "in_the_perfect_film": "Zn at 1.87 Å (4 O), Zn at 1.99 Å (4 O), Zn at 2.00 Å (4 O), Zn at 2.28 Å (5 O)", "moved_from_there_Å": 0.37, "in_the_perfect_film_in_r²SCAN": {"C_Q_MHz": -3.21, "η": 0.61}, "C_Q_MHz": {"r²SCAN": -5.97, "LAK": -6.24, "HSE06": -6.03}, "η": {"r²SCAN": 0.55, "LAK": 0.47, "HSE06": 0.56}}, {"nucleus": "⁶⁷Zn of atom 41", "is": "the most changed metal within 4 Å", "neighbours": "O at 1.87, 1.92, 2.02 and 2.08 Å; nearest metal Zn at 2.69 Å", "from_the_defect_Å": 2.59, "in_the_perfect_film": "O at 1.89, 1.95, 2.00 and 2.04 Å; nearest metal Zn at 2.60 Å", "moved_from_there_Å": 0.18, "in_the_perfect_film_in_r²SCAN": {"C_Q_MHz": 13.5, "η": 0.45}, "C_Q_MHz": {"r²SCAN": 20.1, "LAK": 20.5, "HSE06": 20.7}, "η": {"r²SCAN": 0.8, "LAK": 0.79, "HSE06": 0.8}}], "other_atoms_within_4_Å": {"columns": "the atom (and its neighbours), its distance from the defect in Å, C_Q in MHz in the perfect film in r²SCAN, the same here in r²SCAN, LAK and HSE06, and η here in r²SCAN", "rows": ["Zn 56 (4 O) 2.33 37.2 26.4 26.8 26.9 0.06", "Zn 69 (4 O, was 5 O) 2.35 14.6 -10.3 -10.5 -10.5 0.85", "O 73 (GaZn2, was GaZn3) 2.42 -3.30 3.76 -3.50 3.93 0.99", "Zn 57 (4 O) 2.44 16.4 31.1 31.8 31.7 0.20", "O 150 (Ga2Zn) 2.55 5.69 5.24 4.89 5.42 0.82", "O 95 (Ga2Zn, was Ga2Zn2) 2.68 4.09 5.49 5.20 5.63 0.43", "O 101 (GaZn2) 3.13 5.00 4.99 4.70 5.10 0.84", "O 91 (Ga2Zn) 3.55 3.30 4.14 3.93 4.25 0.27", "O 117 (Ga2Zn2) 3.55 1.63 1.61 1.53 1.69 0.54", "Ga 11 (4 O) 3.59 -28.7 -26.6 -26.8 -28.1 0.43", "O 105 (GaZn3) 3.61 4.40 3.33 3.12 3.41 0.68", "Ga 8 (4 O) 3.65 14.8 16.8 16.9 17.8 0.50", "Ga 23 (5 O) 3.70 9.7 12.2 12.4 12.7 0.27", "Ga 9 (4 O) 3.77 9.5 6.6 6.6 7.0 0.61", "O 93 (Ga2Zn) 3.78 -5.78 -5.56 -5.31 -5.79 0.32", "Ga 6 (4 O) 3.80 15.1 12.9 12.9 13.5 0.96", "O 88 (Ga2Zn) 3.82 5.05 5.13 4.75 5.32 0.33", "O 146 (Ga2Zn) 3.86 5.80 5.72 5.34 5.93 0.65", "O 151 (GaZn2) 3.90 4.80 4.73 4.40 4.88 0.65", "Ga 25 (5 O) 3.92 -17.2 -17.1 -17.3 -17.8 0.49", "O 134 (Ga3) 4.00 5.11 4.83 4.46 5.00 0.38"]}, "run_times": ["r²SCAN ground state, with core levels and field gradients, in VASP, 2 runs (162 to 163 atoms): 352 to 557 s each on 16 vCPUs (AMD EPYC).", "LAK ground state, with core levels and field gradients, in VASP (163 atoms): 627 s on 16 vCPUs (AMD EPYC).", "HSE06 ground state, with core levels and field gradients, in VASP (163 atoms): 3,269 s on 16 vCPUs (AMD EPYC)."]}